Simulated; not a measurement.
{"formula": "Hf3CoRh2", "space_group": "P4/mmm", "property": "altermagnetism and spin splitting", "method": {"name": "r²SCAN", "program": "dft", "known_error": "Its classing of a given order agreed with a second analysis for all 137 antiferromagnets in our tests, so it is as sure as the calculated order and structure."}, "notes": ["The values leave out spin–orbit coupling.", "The remaining notes are on the crystal's structure and ground state.", "r²SCAN puts the magnetic metals Cr, Fe and Co too low in energy beside many of their compounds, so one that has been made can seem unstable, most of all where that element is among its competing phases.", "r²SCAN can give a metal moments that are too large, or that the real one lacks, and can choose the wrong order."], "values": {"is_altermagnet": false, "largest_spin_moment_within_a_sphere_μB": 1.62}, "structure": {"cell": {"a": 3.24, "c": 9.619}, "sites": [["Hf", "1a", 0, 0, 0], ["Hf", "2g", 0, 0, 0.3383], ["Co", "1d", 0.5, 0.5, 0.5], ["Rh", "2h", 0.5, 0.5, 0.1659]], "relaxed_in": "r²SCAN", "starting_structure": "a calculated one from the Alexandria database"}, "ground_state": {"method": "r²SCAN", "program": "dft", "energy_above_hull_meV_per_atom": 36, "magnetic_order": "antiferromagnetic"}, "notes_on_the_results": {"notes": ["In the calculated order, spins are parallel out to 9.16 Å, and opposed in all of the Co–Co pairs at 9.62 Å and in none at 9.72 Å. The real crystal's pattern can be another.", "It isn't an altermagnet, since a translation takes one spin's atoms to the other's, which makes the two spins' bands the same at every k-point. None of the orders that were searched is one."]}}